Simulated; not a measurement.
{"title": "The resistivity that dilute Ta adds to MoSi2", "method": "Plane-wave PAW DFT in our DFT code, at 570 eV with a Fermi–Dirac smearing of 0.1 eV. In a small cell of 81 sites, r²SCAN relaxed each defect from one or more shaken starts with no symmetry, and the lowest end was searched for lower electronic and magnetic states in each functional but LAK, which is run without spin, and only where r²SCAN finds no moment. A moment that gains under 0.01 eV is dropped. That form, and up to two within 0.2 eV of it, were then relaxed with their symmetry held in a large cell of 225 sites at the crystal's own lattice, which chose between them. The resistivity is that of a lone defect in the infinite metal, to all orders in the large cell's self-consistent potential (on 4×4×4 k-points), and is averaged over its equivalent sites and orientations. One at.% is one defect for each 100 of the crystal's atoms. PBEsol, RPBE and LAK take the same structure, scaled to their own volume of the crystal. It's the cold, dilute limit, with no phonons, clusters or Kondo effect, and with no spin–orbit coupling unless that is named.", "our tests": "In our r²SCAN tests on about ten symmetric defects in six good metals, a denser mesh or a smearing of 0.04 eV changed the resistivity by at most 2%, and a cell of half the size by at most 4% (or 5% for one very weak scatterer). On 28 impurities' places, about twice as many fresh starts of the same kinds found nothing lower by more than about 0.01 eV, but other kinds of start often did. The functionals' spread is no bound on the error. Where H, B, C, N, O, F, P, S, Cl or Ar stands for a host atom, it was also searched from farther off that site. That found a lower form or pair at about one site in five, as their records say. Other guests had that search only in a few roomy hosts. About 600 of the searched sites also had a wider search in VASP, which led to a still lower form or pair at about 4% of them, so some of the rest probably have one too.", "lab check": "This method passed its lab check on elemental metals. The main method differed from the measured residual resistivities of 67 solutes and vacancies, in 12 elemental metals, by 30% on average, where our limit for passing is 35%. The 6 vacancies were off by a factor of 1.6 on average (5 too high), and the 12 solutes in cobalt by a factor of 1.6 on average (11 too low). The worst was a magnetic solute, too low by a factor of 4.9 in r²SCAN, but within a quarter in three other functionals. The main method differed from 6 less certain values, among them Ru's only two, by a factor of 2.3 on average. We found no measurement for Rh, Ir or a compound.", "host": {"formula": "MoSi2", "structure": "C11b", "space group": "I4/mmm (139)", "a, b and c in r²SCAN, Å": [3.202, 3.202, 7.819]}, "defects": [{"defect": "Ta on the Mo site", "the added resistivity in the dilute limit, in µΩ·cm per at.%, as a mean over directions": {"r²SCAN": 27.3, "PBEsol": 23.4, "RPBE": 25.4, "LAK": 32.4}, "the methods' range, as % of their mean": 33, "that resistivity along each axis, in r²SCAN": {"a": 35.7, "c": 10.4}, "that resistivity from the small cell, in r²SCAN": {"relaxed": 34.1, "with the host's atoms left on their sites": 30.7, "relaxed, with spin–orbit coupling": 35.6}, "the relaxed defect, in r²SCAN": {"nearest atoms' distances from it, Å (and those of their sites in the perfect crystal)": ["8 Si at 2.62 (2.60)", "2 Si at 2.62 (2.62)", "4 Mo at 3.22 (3.20)"], "largest move of a host atom, Å": 0.02, "swelling of the crystal at a fixed number of sites, Å³, from the stress": 3.2, "Bader charge, e": 0.79, "host atoms' median Bader charges, e": {"Mo": 0.15, "Si": -0.08}}, "search": {"starts": 1}, "doubts": ["Some of these results are doubtful; see the notes after them."], "notes_on_the_results": {"doubts": ["Defects add very much in this crystal, as they do in semimetals. The value is only the slope at vanishing concentration, with the pure, cold crystal's Fermi level. A whole at.% would shift and blur the bands, and may add far less, as it may at room temperature.", "The small cell's value is 25% higher, so the large one's may not have converged.", "In r²SCAN, PBEsol, RPBE and LAK the program warns that the defect's disturbance fills the supercell."]}}, {"defect": "Ta on the Si site", "the added resistivity in the dilute limit, in µΩ·cm per at.%, as a mean over directions": {"r²SCAN": 30.4, "PBEsol": 27.7, "RPBE": 28.0, "LAK": 34.0}, "the methods' range, as % of their mean": 21, "that resistivity along each axis, in r²SCAN": {"a": 33.9, "c": 23.6}, "that resistivity from the small cell, in r²SCAN": {"relaxed": 37.1, "with the host's atoms left on their sites": 46.5, "relaxed, with spin–orbit coupling": 38.1}, "the relaxed defect, in r²SCAN": {"nearest atoms' distances from it, Å (and those of their sites in the perfect crystal)": ["1 Mo at 2.64 (2.59)", "1 Si at 2.66 (2.60)", "4 Mo at 2.67 (2.62)", "4 Si at 2.69 (2.61)", "4 Si at 3.19 (3.20)"], "largest move of a host atom, Å": 0.08, "swelling of the crystal at a fixed number of sites, Å³, from the stress": 9.0, "Bader charge, e": 1.04, "host atoms' median Bader charges, e": {"Mo": 0.15, "Si": -0.08}}, "search": {"starts": 1}, "doubts": ["Some of these results are doubtful; see the notes after them."], "notes_on_the_results": {"doubts": ["Defects add very much in this crystal, as they do in semimetals. The value is only the slope at vanishing concentration, with the pure, cold crystal's Fermi level. A whole at.% would shift and blur the bands, and may add far less, as it may at room temperature.", "The small cell's value is 22% higher, so the large one's may not have converged.", "In r²SCAN, PBEsol, RPBE and LAK the program warns that the defect's disturbance fills the supercell."]}}], "where it sits": {"about": "Each place's energy over the lowest one's, in eV, with any host atom that it replaces returned to the crystal. Vibrations are left out, and this doesn't say how much dissolves. The energies depend on the host's chemical potentials, and are given at the two outer bounds, where one of its own point defects costs nothing. A compound that forms a second phase first can stop an eV or more short of either. A functional is left out if those defects lack it, or if in it they would form by themselves. A place that is lowest at both bounds is lowest at any composition, and otherwise these don't settle it.", "at the bound that is rich in Mo": {"on the Mo site": {"r²SCAN": 1.65, "PBEsol": 1.59, "RPBE": 1.52}, "on the Si site": {"r²SCAN": 0.0, "PBEsol": 0.0, "RPBE": 0.0}}, "at the bound that is rich in Si": {"on the Mo site": {"r²SCAN": 0.0, "PBEsol": 0.0, "RPBE": 0.0}, "on the Si site": {"r²SCAN": 7.2, "PBEsol": 7.04, "RPBE": 6.52}}, "halfway between those": {"on the Mo site": {"r²SCAN": 0.0, "PBEsol": 0.0, "RPBE": 0.0}, "on the Si site": {"r²SCAN": 2.78, "PBEsol": 2.72, "RPBE": 2.5}}}, "series": ["The resistivity of Ta in place of an atom in conductors for wiring (those whose own defects typically add over 60 µΩ·cm per at.%)", "The resistivity of foreign atoms on the Mo site of MoSi2", "The resistivity of foreign atoms on the Si site of MoSi2"], "structures, in r²SCAN": {"crystal": {"primitive vectors, Å": [[0.0, -3.2017, 0.0], [-3.2017, 0.0, 0.0], [1.6009, -1.6009, -3.9094]], "atoms, Å": ["Mo 0 0 0", "Si -1.6009 -1.6009 -1.288", "Si 0 -3.2017 -2.6215"], "supercell, in primitive vectors": [[0, 5, 0], [-5, 0, 0], [-4, 4, 3]]}, "Ta on the Mo site": {"place in the crystal, Å": [0.0, 0.0, 0.0], "nearest atoms, from there": ["Ta 0 0 0", "Si 1.608 1.608 1.294", "Si -1.608 1.608 1.294", "Si 1.608 -1.608 1.294", "Si -1.608 -1.608 1.294", "Si -1.608 1.608 -1.294", "Si 1.608 1.608 -1.294", "Si -1.608 -1.608 -1.294", "Si 1.608 -1.608 -1.294", "Si 0 0 2.621", "Si 0 0 -2.621", "Mo 0 -3.22 0", "Mo 0 3.22 0", "Mo -3.22 0 0", "Mo 3.22 0 0", "Si 0 3.203 2.622", "Si -3.203 0 2.622", "Si 3.203 0 2.622", "Si 0 -3.203 2.622", "Si 0 3.203 -2.622", "Si -3.203 0 -2.622", "Si 3.203 0 -2.622", "Si 0 -3.203 -2.622"]}, "Ta on the Si site": {"place in the crystal, Å": [-1.601, -1.601, -1.288], "nearest atoms, from there": ["Ta 0 0 -0.027", "Si 0 0 2.628", "Mo 1.624 -1.624 1.327", "Mo -1.624 -1.624 1.327", "Mo 1.624 1.624 1.327", "Mo -1.624 1.624 1.327", "Mo 0 0 -2.67", "Si 1.645 1.645 -1.377", "Si -1.645 1.645 -1.377", "Si 1.645 -1.645 -1.377", "Si -1.645 -1.645 -1.377", "Si 0 -3.188 -0.005", "Si 0 3.188 -0.005", "Si -3.188 0 -0.005", "Si 3.188 0 -0.005", "Si 0 3.221 2.598", "Si 3.221 0 2.598", "Si -3.221 0 2.598", "Si 0 -3.221 2.598", "Mo 0 3.216 -2.635", "Mo -3.216 0 -2.635", "Mo 3.216 0 -2.635", "Mo 0 -3.216 -2.635"]}}, "run_times": ["r²SCAN relaxation of the perfect crystal in our DFT code (3 atoms): 12 s on 8 vCPUs (AMD EPYC).", "r²SCAN relaxations from several starts, without symmetry, in our DFT code, 2 runs (81 atoms): 297 to 716 s each on 16 vCPUs (AMD EPYC, Intel Xeon Platinum 8488C).", "r²SCAN search for lower electronic states in our DFT code, 2 runs (81 atoms): 303 to 520 s each on 16 vCPUs (AMD EPYC, Intel Xeon 6975P-C).", "PBEsol stresses of the perfect crystal, for its volume, in our DFT code (3 atoms): 15 s on 8 vCPUs (AMD EPYC).", "PBEsol search for lower electronic states in our DFT code, 2 runs (81 atoms): 137 to 255 s each on 16 vCPUs (Intel Xeon 6975P-C).", "RPBE stresses of the perfect crystal, for its volume, in our DFT code (3 atoms): 17 s on 8 vCPUs (AMD EPYC).", "RPBE search for lower electronic states in our DFT code, 2 runs (81 atoms): 189 to 193 s each on 16 vCPUs (Intel Xeon).", "r²SCAN relaxation in our DFT code, 2 runs (225 atoms): 101 to 175 s each on 16 vCPUs (AMD EPYC).", "r²SCAN residual resistivity in our DFT code, 6 runs (81 to 225 atoms): 168 to 684 s each on 16 vCPUs (Intel Xeon, Intel Xeon 6975P-C, Intel Xeon Platinum 8488C).", "PBEsol residual resistivity in our DFT code, 2 runs (225 atoms): 342 to 522 s each on 16 vCPUs (Intel Xeon 6975P-C).", "RPBE residual resistivity in our DFT code, 2 runs (225 atoms): 362 to 702 s each on 16 vCPUs (Intel Xeon, Intel Xeon 6975P-C).", "LAK stresses of the perfect crystal, for its volume, in our DFT code (3 atoms): 19 s on 8 vCPUs (AMD EPYC).", "LAK residual resistivity in our DFT code, 2 runs (225 atoms): 453 to 1,027 s each on 16 vCPUs (Intel Xeon 6975P-C).", "r²SCAN+SOC residual resistivity in our DFT code, 2 runs (81 atoms): 448 to 1,308 s each on 16 vCPUs (AMD EPYC, Intel Xeon).", "r²SCAN single point on the perfect supercell in our DFT code, 2 runs (81 to 225 atoms): 13 to 53 s each on 16 vCPUs (AMD EPYC).", "PBEsol single point on the perfect supercell in our DFT code (225 atoms): 41 s on 16 vCPUs (AMD EPYC).", "RPBE single point on the perfect supercell in our DFT code (225 atoms): 43 s on 16 vCPUs (AMD EPYC).", "r²SCAN stresses of the perfect crystal, for its volume, in our DFT code (3 atoms): 15 s on 8 vCPUs (AMD EPYC)."]}